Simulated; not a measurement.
{"formula": "C12H24HgI2O6", "space_group": "C2/m", "property": "electric field gradients and quadrupole couplings", "method": {"name": "r²SCAN+rVV10", "program": "dft", "known_error": "These runs use's own PAW data, which differ from the ground state's."}, "notes": ["The gradients are for atoms at rest. Vzz is the tensor's principal value of largest size. A coupling is the size of eQVzz/h, for the isotope's tabulated quadrupole moment Q (Stone, IAEA, INDC(NDS)-0833, 2021). A site's number counts its element's sites in the structure's order.", "Spin–orbit coupling is left out, which can move the gradients at and beside Hg and I. In our tests it moved some heavy elements' by next to nothing, and Bi's in Bi₂Se₃ by over half.", "We haven't compared a gradient at Hg with measurement, so the known error doesn't cover it.", "Our tests had no ²H. Where water or a CH₃, NH₃ or NH₄ group turns, a measured coupling is an average, and can be far smaller.", "The remaining notes are on the crystal's structure and ground state.", "In a crystal of molecules, the gap in r²SCAN+rVV10 was typically 35 to 45% narrower than by G₀W₀ in our tests.", "With spin–orbit coupling a gap in r²SCAN+rVV10 is usually too narrow, so it needn't be nearer the real one than the gap without."], "caution": "Some of these results are doubtful; see the notes after them.", "values": {"sites": {"Hg": {"Vzz_1e21_V_per_m2": -46.5, "asymmetry": 0.01, "Vzz_axis": "towards a neighbouring I", "isotope": "201Hg", "quadrupole_coupling_size_MHz": 435, "highest_NQR_line_MHz": 218}, "H1": {"Vzz_1e21_V_per_m2": 2.5, "asymmetry": 0.06, "isotope": "2H", "quadrupole_coupling_size_MHz": 0.173, "highest_NQR_line_MHz": 0.133}, "H2": {"Vzz_1e21_V_per_m2": 2.49, "asymmetry": 0.09, "isotope": "2H", "quadrupole_coupling_size_MHz": 0.172, "highest_NQR_line_MHz": 0.133}, "H3": {"Vzz_1e21_V_per_m2": 2.51, "asymmetry": 0.08, "isotope": "2H", "quadrupole_coupling_size_MHz": 0.174, "highest_NQR_line_MHz": 0.134}, "H4": {"Vzz_1e21_V_per_m2": 2.43, "asymmetry": 0.09, "isotope": "2H", "quadrupole_coupling_size_MHz": 0.168, "highest_NQR_line_MHz": 0.13}, "H5": {"Vzz_1e21_V_per_m2": 2.5, "asymmetry": 0.09, "isotope": "2H", "quadrupole_coupling_size_MHz": 0.173, "highest_NQR_line_MHz": 0.134}, "H6": {"Vzz_1e21_V_per_m2": 2.52, "asymmetry": 0.07, "isotope": "2H", "quadrupole_coupling_size_MHz": 0.174, "highest_NQR_line_MHz": 0.134}, "C1": {"Vzz_1e21_V_per_m2": 3.61, "asymmetry": 0.09}, "C2": {"Vzz_1e21_V_per_m2": 3.74, "asymmetry": 0.11}, "C3": {"Vzz_1e21_V_per_m2": 3.81, "asymmetry": 0.16}, "O1": {"Vzz_1e21_V_per_m2": -18.0, "asymmetry": 0.9, "isotope": "17O", "quadrupole_coupling_size_MHz": 11.1, "highest_NQR_line_MHz": 3.0}, "O2": {"Vzz_1e21_V_per_m2": -18.1, "asymmetry": 0.91, "isotope": "17O", "quadrupole_coupling_size_MHz": 11.2, "highest_NQR_line_MHz": 3.0}, "I": {"Vzz_1e21_V_per_m2": 67.2, "asymmetry": 0.03, "isotope": "127I", "quadrupole_coupling_size_MHz": 1118, "highest_NQR_line_MHz": 335}}}, "structure": {"cell": {"a": 12.789, "b": 11.239, "c": 8.984, "beta": 135.34}, "sites": [["Hg", "2a", 0, 0, 0], ["H", "8j", 0.0257, 0.3932, 0.6715], ["H", "8j", 0.1078, 0.3064, 0.2406], ["H", "8j", 0.131, 0.4014, 0.1079], ["H", "8j", 0.1437, 0.2081, 0.7357], ["H", "8j", 0.171, 0.2953, 0.6], ["H", "8j", 0.2, 0.397, 0.942], ["C", "8j", 0.0827, 0.3165, 0.0961], ["C", "8j", 0.1468, 0.3958, 0.7782], ["C", "8j", 0.1986, 0.2879, 0.7468], ["O", "4i", 0.3139, 0, 0.2622], ["O", "8j", 0.1447, 0.2212, 0.0769], ["I", "4i", 0.0761, 0, 0.362]], "relaxed_in": "r²SCAN+rVV10", "starting_structure": "a measured one from the Crystallography Open Database"}, "ground_state": {"method": "r²SCAN+rVV10", "program": "dft", "energy_above_hull_meV_per_atom": 194, "magnetic_order": "none"}, "notes_on_the_results": {"notes": ["Where the asymmetry is near 1, Vzz's sign and axis say little.", "The remaining notes are on the crystal's structure and ground state.", "Its volume ends 6% smaller than in the measured structure from which it began. The calculation leaves out thermal and zero-point expansion."]}, "run_times": {"this_property": ["r²SCAN+rVV10 single point with electric field gradients (45 atoms, 105 k-points): 88 s on 4 vCPUs (Intel Xeon)."]}}